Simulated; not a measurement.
{"formula": "BaAg2PbCl6", "space_group": "R3", "property": "band gap", "method": {"name": "HSE06, without phonons or spin–orbit coupling, but for the values that name the coupling", "program": "dft", "known_error": "In our tests on ten halides of Tl or Pb, HSE06 without spin–orbit coupling missed the measured gap by 0.3 eV on average, either way."}, "notes": ["The change that spin–orbit coupling makes to the gap is from HSE06 made self-consistent with it.", "In our tests on five halides of Tl or Pb, HSE06's gap with the coupling was 0.4 to 1.0 eV narrower than the measured one.", "Coordinates of k are in the reciprocal axes of the conventional cell."], "structure": {"cell": {"a": 7.344, "c": 17.761}, "sites": [["Ag", "3a", 0, 0, 0], ["Ag", "3a", 0, 0, 0.4912], ["Ba", "3a", 0, 0, 0.2219], ["Pb", "3a", 0, 0, 0.7091], ["Cl", "9b", 0.0155, 0.6296, 0.7623], ["Cl", "9b", 0.0232, 0.4118, 0.2656]], "relaxed_in": "r²SCAN+rVV10", "starting_structure": "a calculated one from the Alexandria database"}, "values": {"band_gap_eV": 3.98, "gap_type": "indirect", "valence_top_at": "Γ", "conduction_bottom_at": "zone-boundary point k = (0, 0, 1.5)", "least_direct_gap_eV": 4.18, "least_direct_gap_at": "Γ", "band_gap_with_spin_orbit_eV": 3.44, "least_direct_gap_with_spin_orbit_eV": 3.61}, "ground_state": {"method": "r²SCAN+rVV10", "program": "dft", "energy_above_hull_meV_per_atom": 70, "band_gap_eV": 3.0, "band_gap_with_spin_orbit_eV": 2.48, "magnetic_order": "none"}, "run_times": {"this_property": ["HSE06 single point with band energies, 2 runs (10 atoms, bands at 2 k-points): 24 s (16 k-points) and 28 s (3×3×3 k-mesh) on 16 vCPUs (Intel Xeon).", "HSE06+SOC single point with band energies (10 atoms, 16 k-points, bands at 2 k-points): 5.6 min on 16 vCPUs (Intel Xeon).", "Together these used 1.7 vCPU-hours."]}}